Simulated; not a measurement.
{"material": "PtTe on ZnS(110)", "family": "metallic compounds on III–V and II–VI semiconductors", "design": {"semiconductor": "ZnS", "face": "(110)", "contact": "PtTe"}, "name": "PtTe on ZnS(110)", "semiconductor": "ZnS", "semiconductor_face": "(110)", "contact": "PtTe", "contact_structure": "relaxed from COD 8104022", "contact_space_group": "R-3m", "spin": "none, so any magnetic order is left out", "terminating_element": null, "segregated_element": null, "method": "Periodic cells of alternating semiconductor and contact, each with two interfaces and its own orientation of the contact, which takes the strain. The learned potential PET-MAD chose each cell's endings and arrangement. Our DFT code then relaxed all but the semiconductor's middle in r²SCAN (PAW, 480 eV). A barrier joins r²SCAN's Fermi level to the bulk's HSE06 band edges through the electrostatic potential in that middle, with spin–orbit coupling in the valence edge. It and the interface energy are means of the cell's two interfaces. The interface energy is against the bulk semiconductor and the strained contact, whose strain energy is the learned potential's, at the chemical potentials given, which are in the middle of any range that is left free, and against the pure element for any added atoms. That with no reservoir has each cell at the potentials that favour it least, of those that the two crystals allow. A relaxation has settled once its forces are under 0.12 eV/Å and the next step promises under 0.03 eV, or once they are under 0.35 eV/Å and two steps have gained under 0.03 eV.", "check_against_measurements": {"summary": "This method failed its comparison with measurements on such contacts. Against 47 published barriers of cleanly laid contacts on III–V crystals, nearly all pure metals and two on an antimony-covered face, it was 0.30 eV off (root mean square), and 0.19 eV too low on average. The difference between two contacts on one crystal was 0.22 eV off, which is worse than the 0.17 eV of predicting none, though the difference between two semiconductors under one metal did beat that. These compounds, the ordered alloys and interface energies are unchecked. So these values are this method's, and aren't known to be a real contact's.", "properties": {}}, "notes": ["with one cell, the barrier is that of the arrangement found, and another search could give a different one", "every interface is clean and at 0 K; the search lets the outer 3 to 4 Å of each crystal mix, which for a reactive metal can take up most or all of the contact, as that may be only 11 Å thick", "the search is short and can miss the lowest arrangement, and the barriers have no image lowering or band bending", "the k-mesh is shifted to leave out the zone's centre, so states at a band's very edge aren't sampled; a negative barrier means that the Fermi level lies in the band, and its size is rough", "VASP supplied the band edges' small steps from the k-mesh to the true extrema, and the spin–orbit shift", "the comparison with measurements above has no II–VI crystal; in a separate one, electron barriers on ZnS, ZnTe and CdTe were nearly 0.4 eV too low"], "electron_barrier_eV": 1.81, "hole_barrier_eV": 1.55, "hse06_band_gap_eV": 3.36, "interface_energy_J_per_m2": 1.06, "interface_energy_with_no_reservoir_J_per_m2": 1.36, "values_are": "means over the cells", "cells_without_a_result": 0, "barrier_standard_error_eV": 0.14, "barrier_standard_error_is": "from the 0.14 eV by which such a contact's cells usually scatter", "chemical_potentials_against_the_elements_eV": {"Zn": -0.98, "S": -0.98, "Pt": -0.38, "Te": -0.38}, "cells": [{"contact_face": "(10-11)", "contact_strains_percent": [5.1, -6.3], "area_angstrom2": 82.1, "formula": "Pt24S60Te32Zn60", "electron_barrier_eV": 1.81, "hole_barrier_eV": 1.55, "interface_energy_J_per_m2": 1.06, "rough_electron_barriers_at_the_semiconductors_upper_and_lower_faces_from_the_field_in_its_middle_eV": [1.9, 1.73], "k_mesh": [4, 4, 1], "largest_force_eV_per_angstrom": 0.05, "relaxation_settled": true, "thickest_mixed_layer_angstrom": 0.0, "contact_atoms": 56, "contact_atoms_over_3.6_angstrom_from_the_semiconductors": 51, "structure_from_the_learned_potential": {"lattice_angstrom": [[-7.62, 0.0, 0.0], [-3.81, -10.776, 0.0], [1.979, -3.825, 47.61]], "species": ["Pt", "Pt", "Pt", "Pt", "Pt", "Pt", "Te", "Te", "Te", "Te", "Te", "Te", "Te", "S", "S", "S", "S", "Zn", "Zn", "Zn", "Zn", "Zn", "Zn", "Zn", "Zn", "S", "S", "S", "S", "S", "S", "S", "S", "Zn", "Zn", "Zn", "Zn", "Zn", "Zn", "Zn", "Zn", "S", "S", "S", "S", "S", "S", "S", "S", "Zn", "Zn", "Zn", "Zn", "S", "S", "S", "S", "Zn", "Zn", "Zn", "Zn", "S", "S", "S", "S", "Zn", "Zn", "Zn", "Zn", "S", "S", "S", "S", "Zn", "Zn", "Zn", "Zn", "S", "S", "S", "S", "Zn", "Zn", "Zn", "Zn", "S", "S", "S", "S", "Zn", "Zn", "Zn", "Zn", "S", "S", "S", "S", "Zn", "Zn", "Zn", "Zn", "S", "S", "S", "S", "Zn", "Zn", "Zn", "Zn", "Zn", "Zn", "Zn", "Zn", "S", "S", "S", "S", "S", "S", "S", "S", "Zn", "Zn", "Zn", "Zn", "Zn", "Zn", "Zn", "Zn", "S", "S", "S", "S", "Te", "Te", "Te", "Te", "Te", "Te", "Te", "Pt", "Pt", "Pt", "Pt", "Pt", "Pt", "Te", "Te", "Te", "Te", "Te", "Te", "Pt", "Pt", "Pt", "Pt", "Pt", "Pt", "Te", "Te", "Te", "Te", "Te", "Te", "Pt", "Pt", "Pt", "Pt", "Pt", "Pt", "Te", "Te", "Te", "Te", "Te", "Te"], "cartesian_positions_angstrom": [[-8.273, -7.53, -19.118], [-5.783, -0.304, -19.056], [-7.039, -3.876, -19.02], [-6.003, -6.274, -18.172], [-7.264, -9.844, -18.174], [-4.767, -2.624, -18.098], [-4.967, -8.645, -17.6], [-3.857, -4.933, -17.293], [-2.852, -1.286, -16.83], [-8.127, -3.246, -16.727], [-8.85, -8.262, -16.66], [-6.308, -1.058, -16.534], [-7.132, -6.321, -15.713], [-5.702, -9.384, -13.496], [-5.709, -3.899, -13.456], [-1.908, -3.944, -13.442], [-9.511, -9.39, -13.406], [-7.607, -5.13, -13.136], [-3.823, -5.006, -12.958], [-7.588, -10.46, -12.916], [-3.817, -10.447, -12.907], [-5.716, -8.096, -11.552], [-9.51, -8.071, -11.494], [-1.897, -2.721, -11.49], [-5.714, -2.703, -11.486], [-7.606, -6.724, -11.463], [-3.811, -6.732, -11.452], [-7.619, -1.358, -11.388], [-3.8, -1.36, -11.387], [-5.71, -9.397, -9.567], [-5.709, -4.031, -9.542], [-1.9, -4.041, -9.542], [-9.521, -9.404, -9.545], [-7.61, -5.391, -9.53], [-3.808, -5.393, -9.514], [-3.802, 0.019, -9.49], [-7.62, 0.019, -9.487], [-1.903, -2.696, -7.629], [-5.714, -8.077, -7.636], [-5.711, -2.692, -7.627], [-9.52, -8.074, -7.625], [-7.616, -6.729, -7.624], [-3.808, -6.734, -7.618], [-3.806, -1.345, -7.611], [-7.618, -1.347, -7.61], [-9.523, -9.425, -5.722], [-5.713, -9.422, -5.726], [-5.713, -4.038, -5.721], [-1.903, -4.039, -5.721], [-7.617, -5.387, -5.712], [-3.809, -5.386, -5.71], [-3.807, 0.005, -5.706], [0.001, 0.005, -5.706], [-7.62, -6.735, -3.81], [-3.81, -6.735, -3.81], [-3.81, -1.347, -3.81], [-7.62, -1.347, -3.81], [-5.715, -2.694, -3.81], [-1.905, -2.694, -3.81], [-5.715, -8.082, -3.81], [-9.525, -8.082, -3.81], [-5.715, -4.041, -1.905], [-1.905, -4.041, -1.905], [-5.715, -9.429, -1.905], [-9.525, -9.429, -1.905], [-3.81, 0.0, -1.905], [0.0, 0.0, -1.905], [-3.81, -5.388, -1.905], [-7.62, -5.388, -1.905], [-3.81, -1.347, 0.0], [-7.62, -1.347, 0.0], [-3.81, -6.735, 0.0], [-7.62, -6.735, 0.0], [-5.715, -8.082, 0.0], [-9.525, -8.082, 0.0], [-1.905, -2.694, 0.0], [-5.715, -2.694, 0.0], [-5.715, -9.429, 1.905], [-9.525, -9.429, 1.905], [-1.905, -4.041, 1.905], [-5.715, -4.041, 1.905], [-3.81, -5.388, 1.905], [-7.62, -5.388, 1.905], [0.0, 0.0, 1.905], [-3.81, 0.0, 1.905], [-3.81, -6.735, 3.81], [-7.62, -6.735, 3.81], [-7.62, -1.347, 3.81], [-3.81, -1.347, 3.81], [-1.905, -2.694, 3.81], [-5.715, -2.694, 3.81], [-9.525, -8.082, 3.81], [-5.715, -8.082, 3.81], [-1.911, -4.036, 5.718], [-5.72, -4.036, 5.723], [-9.53, -9.426, 5.722], [-5.721, -9.43, 5.716], [-0.004, 0.002, 5.712], [-3.818, -0.001, 5.718], [-7.625, -5.384, 5.711], [-3.815, -5.384, 5.709], [-3.821, -6.739, 7.606], [-7.63, -6.739, 7.61], [-7.628, -1.35, 7.613], [-3.824, -1.342, 7.627], [-1.92, -2.688, 7.624], [-5.725, -8.086, 7.624], [-5.722, -2.694, 7.637], [-9.535, -8.086, 7.636], [-3.83, -5.385, 9.493], [-7.64, -5.38, 9.496], [-7.625, 0.001, 9.505], [-3.828, -0.002, 9.541], [-5.729, -9.43, 9.531], [-1.925, -4.024, 9.538], [-5.735, -4.026, 9.559], [-9.535, -9.415, 9.556], [-3.833, -6.762, 11.391], [-7.644, -6.743, 11.404], [-7.629, -1.345, 11.429], [-3.837, -1.331, 11.466], [-5.76, -8.11, 11.478], [-1.931, -2.676, 11.477], [-5.716, -2.699, 11.52], [-9.536, -8.119, 11.534], [-3.813, -5.047, 12.873], [-7.592, -5.052, 12.923], [-3.858, -10.389, 12.924], [-7.734, -10.636, 13.281], [-5.798, -9.366, 13.401], [-1.894, -3.982, 13.389], [-5.697, -3.969, 13.477], [-9.593, -9.318, 13.498], [-3.756, -1.423, 15.661], [-4.706, -6.701, 16.572], [-5.921, -10.221, 16.699], [-2.866, -4.534, 16.754], [-8.126, -6.41, 16.824], [-7.136, -2.768, 17.372], [-9.824, -9.82, 17.579], [-4.968, -1.402, 18.114], [-7.528, -8.632, 18.179], [-6.228, -5.086, 18.124], [-3.956, -3.827, 19.022], [-5.213, -7.408, 19.102], [-2.713, -0.176, 19.132], [-1.921, -2.475, 19.98], [-3.202, -6.092, 20.12], [-4.43, -9.669, 20.073], [-5.697, -1.269, 20.596], [-7.007, -4.846, 20.588], [-8.295, -8.41, 20.666], [-7.511, -10.714, 21.638], [-4.948, -3.549, 21.546], [-6.236, -7.13, 21.61], [-4.008, -5.89, 22.564], [-5.275, -9.477, 22.581], [-2.716, -2.31, 22.495], [-1.975, -4.571, 23.547], [-3.256, -8.161, 23.576], [-0.695, -0.998, 23.494], [-5.754, -3.363, 24.038], [-7.043, -6.952, 24.093], [-8.314, -10.532, 24.124], [-3.74, -2.052, 25.044], [-5.019, -5.629, 25.078], [-6.298, -9.218, 25.128], [-4.065, -7.974, 26.068], [-1.501, -0.816, 25.981], [-2.788, -4.399, 26.032], [-9.626, -6.684, 27.052], [-10.904, -10.262, 26.974], [-8.336, -3.119, 26.955], [-5.816, -5.426, 27.523], [-7.083, -9.058, 27.635], [-4.564, -1.869, 27.557]]}, "structure_relaxed_in_r2scan": {"lattice_angstrom": [[-7.62, 0.0, 0.0], [-3.81, -10.776, 0.0], [1.993, -3.827, 47.592]], "species": ["Pt", "Pt", "Pt", "Pt", "Pt", "Pt", "Te", "Te", "Te", "Te", "Te", "Te", "Te", "S", "S", "S", "S", "Zn", "Zn", "Zn", "Zn", "Zn", "Zn", "Zn", "Zn", "S", "S", "S", "S", "S", "S", "S", "S", "Zn", "Zn", "Zn", "Zn", "Zn", "Zn", "Zn", "Zn", "S", "S", "S", "S", "S", "S", "S", "S", "Zn", "Zn", "Zn", "Zn", "S", "S", "S", "S", "Zn", "Zn", "Zn", "Zn", "S", "S", "S", "S", "Zn", "Zn", "Zn", "Zn", "S", "S", "S", "S", "Zn", "Zn", "Zn", "Zn", "S", "S", "S", "S", "Zn", "Zn", "Zn", "Zn", "S", "S", "S", "S", "Zn", "Zn", "Zn", "Zn", "S", "S", "S", "S", "Zn", "Zn", "Zn", "Zn", "S", "S", "S", "S", "Zn", "Zn", "Zn", "Zn", "Zn", "Zn", "Zn", "Zn", "S", "S", "S", "S", "S", "S", "S", "S", "Zn", "Zn", "Zn", "Zn", "Zn", "Zn", "Zn", "Zn", "S", "S", "S", "S", "Te", "Te", "Te", "Te", "Te", "Te", "Te", "Pt", "Pt", "Pt", "Pt", "Pt", "Pt", "Te", "Te", "Te", "Te", "Te", "Te", "Pt", "Pt", "Pt", "Pt", "Pt", "Pt", "Te", "Te", "Te", "Te", "Te", "Te", "Pt", "Pt", "Pt", "Pt", "Pt", "Pt", "Te", "Te", "Te", "Te", "Te", "Te"], "cartesian_positions_angstrom": [[-8.278, -7.522, -19.117], [-5.776, -0.298, -19.068], [-7.053, -3.872, -19.016], [-6.015, -6.285, -18.167], [-7.236, -9.874, -18.218], [-4.796, -2.67, -18.089], [-4.97, -8.65, -17.64], [-3.872, -4.946, -17.336], [-2.887, -1.31, -16.871], [-8.136, -3.187, -16.736], [-8.83, -8.328, -16.682], [-6.29, -1.044, -16.554], [-7.169, -6.325, -15.754], [-5.693, -9.376, -13.484], [-5.701, -3.897, -13.455], [-1.9, -3.943, -13.441], [-9.506, -9.376, -13.404], [-7.598, -5.114, -13.101], [-3.815, -5.007, -12.946], [-7.584, -10.457, -12.921], [-3.806, -10.44, -12.894], [-5.711, -8.09, -11.545], [-9.505, -8.066, -11.493], [-1.892, -2.716, -11.492], [-5.708, -2.696, -11.489], [-7.601, -6.722, -11.451], [-3.806, -6.731, -11.445], [-7.614, -1.358, -11.388], [-3.794, -1.358, -11.392], [-5.708, -9.4, -9.561], [-5.705, -4.03, -9.543], [-1.898, -4.039, -9.54], [-9.517, -9.405, -9.542], [-7.608, -5.384, -9.523], [-3.805, -5.389, -9.51], [-3.799, 0.018, -9.491], [-7.616, 0.02, -9.486], [-1.9, -2.696, -7.631], [-5.712, -8.078, -7.637], [-5.709, -2.693, -7.63], [-9.518, -8.076, -7.626], [-7.614, -6.73, -7.623], [-3.806, -6.733, -7.617], [-3.804, -1.344, -7.611], [-7.616, -1.345, -7.61], [-9.522, -9.425, -5.72], [-5.712, -9.423, -5.725], [-5.712, -4.038, -5.721], [-1.902, -4.039, -5.72], [-7.617, -5.385, -5.713], [-3.808, -5.384, -5.71], [-3.806, 0.006, -5.707], [0.002, 0.006, -5.707], [-7.62, -6.735, -3.81], [-3.81, -6.735, -3.81], [-3.81, -1.347, -3.81], [-7.62, -1.347, -3.81], [-5.715, -2.694, -3.81], [-1.905, -2.694, -3.81], [-5.715, -8.082, -3.81], [-9.525, -8.082, -3.81], [-5.715, -4.041, -1.905], [-1.905, -4.041, -1.905], [-5.715, -9.429, -1.905], [-9.525, -9.429, -1.905], [-3.81, 0.0, -1.905], [0.0, 0.0, -1.905], [-3.81, -5.388, -1.905], [-7.62, -5.388, -1.905], [-3.81, -1.347, 0.0], [-7.62, -1.347, 0.0], [-3.81, -6.735, 0.0], [-7.62, -6.735, 0.0], [-5.715, -8.082, 0.0], [-9.525, -8.082, 0.0], [-1.905, -2.694, 0.0], [-5.715, -2.694, 0.0], [-5.715, -9.429, 1.905], [-9.525, -9.429, 1.905], [-1.905, -4.041, 1.905], [-5.715, -4.041, 1.905], [-3.81, -5.388, 1.905], [-7.62, -5.388, 1.905], [0.0, 0.0, 1.905], [-3.81, 0.0, 1.905], [-3.81, -6.735, 3.81], [-7.62, -6.735, 3.81], [-7.62, -1.347, 3.81], [-3.81, -1.347, 3.81], [-1.905, -2.694, 3.81], [-5.715, -2.694, 3.81], [-9.525, -8.082, 3.81], [-5.715, -8.082, 3.81], [-1.912, -4.038, 5.717], [-5.721, -4.038, 5.721], [-9.531, -9.428, 5.72], [-5.722, -9.431, 5.714], [-0.005, 0.002, 5.714], [-3.818, -0.002, 5.721], [-7.626, -5.384, 5.712], [-3.816, -5.384, 5.711], [-3.823, -6.742, 7.607], [-7.632, -6.739, 7.611], [-7.631, -1.354, 7.613], [-3.825, -1.346, 7.63], [-1.922, -2.693, 7.629], [-5.728, -8.09, 7.628], [-5.724, -2.698, 7.64], [-9.536, -8.09, 7.64], [-3.833, -5.389, 9.494], [-7.645, -5.38, 9.496], [-7.629, -0.003, 9.504], [-3.831, -0.002, 9.543], [-5.73, -9.434, 9.532], [-1.931, -4.028, 9.54], [-5.737, -4.031, 9.558], [-9.54, -9.421, 9.555], [-3.843, -6.765, 11.398], [-7.648, -6.749, 11.404], [-7.635, -1.351, 11.43], [-3.842, -1.333, 11.467], [-5.766, -8.115, 11.482], [-1.937, -2.677, 11.486], [-5.721, -2.699, 11.522], [-9.544, -8.115, 11.53], [-3.816, -5.054, 12.883], [-7.6, -5.065, 12.927], [-3.863, -10.398, 12.926], [-7.74, -10.615, 13.264], [-5.799, -9.367, 13.41], [-1.898, -3.986, 13.4], [-5.705, -3.975, 13.476], [-9.603, -9.313, 13.494], [-3.73, -1.396, 15.685], [-4.709, -6.722, 16.587], [-5.938, -10.168, 16.725], [-2.867, -4.602, 16.772], [-8.077, -6.381, 16.853], [-7.098, -2.753, 17.36], [-9.806, -9.817, 17.617], [-4.954, -1.401, 18.105], [-7.551, -8.588, 18.217], [-6.186, -5.032, 18.106], [-3.934, -3.825, 19.024], [-5.218, -7.403, 19.111], [-2.715, -0.169, 19.138], [-1.918, -2.459, 19.978], [-3.196, -6.1, 20.124], [-4.463, -9.647, 20.098], [-5.685, -1.27, 20.595], [-6.997, -4.857, 20.581], [-8.308, -8.404, 20.703], [-7.518, -10.709, 21.651], [-4.954, -3.551, 21.534], [-6.252, -7.123, 21.627], [-4.016, -5.884, 22.553], [-5.266, -9.473, 22.601], [-2.712, -2.318, 22.481], [-1.966, -4.577, 23.52], [-3.251, -8.138, 23.57], [-0.68, -1.004, 23.472], [-5.755, -3.384, 24.03], [-7.045, -6.943, 24.103], [-8.323, -10.523, 24.134], [-3.742, -2.054, 25.012], [-5.0, -5.631, 25.074], [-6.292, -9.205, 25.128], [-4.048, -7.967, 26.068], [-1.49, -0.819, 25.953], [-2.762, -4.402, 25.997], [-9.623, -6.671, 27.028], [-10.907, -10.26, 26.95], [-8.311, -3.124, 26.891], [-5.809, -5.419, 27.507], [-7.078, -9.061, 27.627], [-4.535, -1.881, 27.528]]}}], "notes_on_the_results": {"notes": ["the search could add or remove atoms at the chemical potentials given, as if from a reservoir, and the interface energy includes what that gained; had the two crystals been their only source, with pure elements left over, the same cells would give 1.36 J/m², or less if those elements reacted in turn", "the calculated gap is 0.2 to 0.4 eV narrower than the measured one"]}, "run_times": ["structure search with the learned potential PET-MAD (176 atoms): 593 s on 16 vCPUs (AMD EPYC).", "r²SCAN relaxation in our DFT code (176 atoms): 367 s on 16 vCPUs (Intel Xeon).", "r²SCAN single point in our DFT code (176 atoms): 1,242 s on 60 vCPUs (AMD EPYC)."]}